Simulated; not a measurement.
{"property": "binding of a point defect to a dislocation", "host": "Si", "host_structure": "diamond-cubic", "dislocation": "Lomer edge dislocation", "burgers_vector": "1/2⟨110⟩, 3.85 Å long", "line": "⟨110⟩", "glide_plane": "{001}", "form": "5/7 ring (rings as seen along the line)", "defect": "interstitial Be", "series": ["Interstitials at the Lomer edge dislocation in Si, by defect", "Interstitial Be at the dislocations of Si, by dislocation", "Interstitial Be at the Lomer edge dislocation in diamond-cubic elements, by host"], "definition": "The defect's energy in the perfect crystal less that at its best place found at the core, each over the same cell without it, so that a positive value means attraction. The defect is defined by the atoms added and removed, and may take any shape. The main value has the Fermi level at the middle of each method's own gap, and on each side the charge that HSE06 makes stable there, among those found. The cores' own bands keep their filling.", "cell": "A periodic cell of 560 atoms, 15.4 Å long along the line, has two straight dislocations of opposite sign. Each lies 19 Å from the nearest other, and the cell was strained to cancel its mean stress, except along the line. One dislocation takes the defect.", "method": "Plane-wave PAW DFT in our DFT code, at 0 K, with no vibrations or spin–orbit coupling. Every run has a cutoff of 330 eV (the middle of its fade, and below the program's default for many elements) and Gaussian smearing of 0.01 eV. r²SCAN relaxed the structures, at its own lattice. The values in HSE06 and a dielectric-dependent r²SCAN hybrid (8.5% exact exchange, which is 1/ε∞ in r²SCAN) are single points on those. Each supercell's energy follows our DFT code's search for lower electronic states, magnetic ones included. The reference is a perfect supercell of 576 atoms with the same length along the line. Forces are under 0.02 eV/Å, at the k-point (¼, ¼, ¼). Charged cells have Kumagai and Oba's correction, with r²SCAN's static permittivity (a mean of 11.7), and the two cells are aligned by the potential at the atoms farthest from the cores. A charge counts only where our own test finds its carriers bound to the defect, and not spread through the cell or along a core. A carrier that only a hybrid's own relaxation would trap is missed.", "search": "At the core the learned potential PET-MAD made 96 relaxations, from unlike hollows and other places and from random leaps. At each charge of the main search another learned potential relaxed 76 starts. In 112 more in all, the interstitial had changed places with a near atom. DFT relaxed 17 structures: the lowest of those, and at other charges its own lowest. The perfect crystal was searched likewise, with 10 in DFT.", "known_errors": "This kind of calculation missed its small check against measurements. In Si, r²SCAN binds neutral O 44% and neutral B 90% more strongly than measured, and neutral Au 53% more weakly, though measurements average over sites. A weaker check of sites, mostly against images of nitride alloys, passed with 9 of 10: in eight cases in GaN, AlN and diamond (four from one experiment) r²SCAN puts the solute on the observed side of the core, as its size alone would, and in GaN it picks the dislocation that gathers more Al, but not the one that gathers more Mg. Binding energies in other hosts, and the charge levels, are unchecked. In 15 repeats, a cell with 1.8 times the atoms changed r²SCAN's binding by 0.025 eV (3%) on average, and by up to 0.08 eV (20%) for a charged dopant in GaAs. In 5, a longer line changed it by 0.016 eV (1%) on average. In 29 random cases, two searches from different seeds, one twice as wide and neither with exchanges of atoms, gave main values within 0.05 eV in 25. For a vacancy and an interstitial in SiC they differed by 0.6 and 0.7 eV (19 and 66%). In 6 cases the energy at some charge differed by over 0.1 eV, so the other charges and the levels are less sure. On 67 bindings in 14 semiconductors, r²SCAN in VASP differed by 0.024 eV (2%) on average, and at most by 0.18 eV (43%), for Cu in InP. That leaves out five in which VASP ended in another spin state, and those in which it gave no value. In 58 tests of r²SCAN, PBEsol and RPBE on small cells, these settings gave forces within 0.5% of those at 600 eV with the default cores.", "doubts": ["Some of these results are doubtful; see the notes after them."], "charge": {"at_the_core": 0, "in_the_perfect_crystal": 1}, "binding_energy_eV": {"r²SCAN": 0.89, "HSE06": 0.95, "dielectric-dependent r²SCAN hybrid": 0.97}, "by_charge": {"+2": {"r²SCAN at the core": "10 Si at 2.33–2.74 Å, 0.0 μB", "r²SCAN in the perfect crystal": "10 Si at 2.40–2.76 Å, 0.0 μB", "binding_eV": {"r²SCAN": 0.61, "HSE06": 0.63}}, "+1": {"r²SCAN at the core": "6 Si at 2.20–2.29 Å, 1.0 μB", "r²SCAN in the perfect crystal": "6 Si at 2.29–2.30 Å, 1.0 μB"}, "0": {"r²SCAN at the core": "2 Si at 2.06–2.07 Å, 0.0 μB", "r²SCAN in the perfect crystal": "10 Si at 2.39–2.74 Å, 0.0 μB", "binding_eV": {"r²SCAN": 1.05, "HSE06": 1.26}}, "−2": {"r²SCAN at the core": "leaves electrons in a band", "r²SCAN in the perfect crystal": "leaves electrons in a band"}}, "charge_levels": {"about": "Transitions between the charges that count, in eV above the perfect crystal's valence edge, so with no shallow, hydrogen-like ones. HSE06 has only the charges that r²SCAN makes stable in or near its gap, at the core or in the crystal. The core's are given only within the window in which the clean core stays neutral, as judged by the clean array's bands and by opening a bond to trap two carriers.", "r²SCAN": {"crystal's_gap": 0.77, "in_the_perfect_crystal": {"+2/+1": 0.14, "+1/0": 0.55}, "window": [0.21, 0.54], "at_the_core": "none found", "binding_eV_with_the_Fermi_level_at_the_window's_ends": [0.71, 1.04]}, "HSE06": {"crystal's_gap": 1.15, "in_the_perfect_crystal": {"+2/+1": 0.42, "+1/0": 0.89}, "window": [0.23, 0.93], "at_the_core": {"+2/0": 0.34}, "binding_eV_with_the_Fermi_level_at_the_window's_ends": [0.63, 1.26]}}, "structures_in_r²SCAN": {"about": "Of the main states. Atoms are given in Å from the guest, with z along the line, and at the core y normal to {001}. The crystal's nearest neighbours are 2.36 Å apart. An interstitial's clean site is the six nearest atoms of the clean cell. A Löwdin charge depends on its basis, and suits only a comparison of the two places.", "clean_core": {"period_ang": 3.85, "in_7.70_ang_of_line": {"rings_of_3_4_5_or_7_atoms": {"5": 4, "7": 4}, "atoms_without_their_four_usual_neighbours": {}}, "shortest_and_longest_bonds_ang": {"Si–Si": [2.27, 2.56]}, "least_and_greatest_bond_angle_deg": [96, 129]}, "at_the_core": {"ang_from_the_core's_middle": 2.4, "side": "away from the extra half-plane (stretched)", "clean_site's_Voronoi_volume_percent_over_the_crystal's": 9.9, "electron's_potential_energy_at_the_clean_site_over_the_far_atoms'_eV": -0.41, "nearest_atoms": "2 Si at 2.06–2.07 Å", "host_atoms_that_moved_over_0.3_bonds": 2, "Lowdin_charge_e": 1.22, "moment_added_to_the_cell_muB": 0.0, "atoms": ["Be 0.00 0.00 0.00", "Si 1.68 -1.20 0.00", "Si -1.96 0.65 0.00", "Si -1.87 1.80 -2.01", "Si -1.87 1.80 2.01", "Si 1.13 -2.45 1.96", "Si 1.13 -2.45 -1.96", "Si 3.57 0.27 0.00", "Si -3.41 -1.14 0.00", "Si -0.24 3.44 1.91", "Si -0.24 3.44 -1.91", "Si -1.31 0.33 3.82", "Si -1.31 0.33 -3.82", "Si 1.01 -0.90 3.82", "Si 1.02 -0.90 -3.82"]}, "in_the_perfect_crystal": {"nearest_atoms": "6 Si at 2.29–2.30 Å", "host_atoms_that_moved_over_0.3_bonds": 0, "Lowdin_charge_e": 1.52, "moment_added_to_the_cell_muB": 1.0, "guest's_Hirshfeld_moment_muB": 0.21, "charge_correction_eV": 0.07, "atoms": ["Be 0.00 0.00 0.00", "Si -1.17 1.97 0.00", "Si -0.04 -1.21 -1.95", "Si -0.04 -1.21 1.95", "Si 1.18 -1.97 0.00", "Si 0.05 1.21 -1.95", "Si 0.05 1.21 1.95", "Si -3.35 -1.18 0.00", "Si 3.36 1.19 0.00", "Si -3.38 1.17 0.00", "Si -2.26 -1.98 -1.93", "Si -2.27 -1.98 1.93", "Si 2.27 1.99 1.93", "Si 2.27 1.99 -1.93", "Si 3.39 -1.17 0.00"]}}, "notes_on_the_results": {"doubts": ["With the guest taken out again, the dislocation relaxed up to 0.09 eV below the clean cell in r²SCAN. In every method such a fall is taken off the binding of each state whose core has changed in that way, which the main one's hasn't. A state that is only about halfway there is unsure by the whole fall, and a level includes any difference between its two charges' falls.", "So whatever happens over about 5 Å from a core may owe more to the cell than to a lone dislocation."]}, "run_times": ["r²SCAN relaxation of the host alone in the dipole's cell, with a search for lower electronic states, in our DFT code (560 atoms): 302 s on 32 vCPUs (AMD EPYC).", "a search of a defect's sites and shapes, with the learned potential PET-MAD, 2 runs (560 to 576 atoms): 222 to 529 s each on 16 vCPUs (AMD EPYC, Intel Xeon).", "r²SCAN relaxation of the defect in the dipole's cell, with a search for lower electronic states, in our DFT code, 17 runs (561 atoms): 26 to 149 s each on one H100.", "relaxations with a learned potential, and not DFT, 13 runs (561 to 577 atoms): 4 to 23 s each on one shared H100.", "r²SCAN relaxation of the host after the guest has left, in the dipole's cell, with a search for lower electronic states, in our DFT code, 2 runs (560 atoms): 27 to 36 s each on one H100.", "HSE06 single point of the defect in the dipole's cell, with a search for lower electronic states, in our DFT code, 3 runs (561 atoms): 44 to 51 s each on one H100.", "HSE06 single point of the host alone in the dipole's cell, with a search for lower electronic states, in our DFT code (560 atoms): 49 s on one H100.", "r²SCAN relaxation of carriers that the clean core traps, in the dipole's cell, with a search for lower electronic states, in our DFT code, 2 runs (560 atoms): 529 to 591 s each on 32 vCPUs (AMD EPYC).", "dielectric-dependent r²SCAN hybrid single point of the defect in the dipole's cell, with a search for lower electronic states, in our DFT code (561 atoms): 57 s on one H100.", "dielectric-dependent r²SCAN hybrid single point of the host alone in the dipole's cell, with a search for lower electronic states, in our DFT code (560 atoms): 56 s on one H200.", "r²SCAN relaxation of the host alone in the perfect supercell, with a search for lower electronic states, in our DFT code (576 atoms): 321 s on 32 vCPUs (AMD EPYC).", "r²SCAN relaxation of the defect in the perfect supercell, with a search for lower electronic states, in our DFT code, 10 runs (577 atoms): 25 to 111 s each on one H100.", "HSE06 single point of the defect in the perfect supercell, with a search for lower electronic states, in our DFT code, 3 runs (577 atoms): 46 to 51 s each on one H100.", "HSE06 single point of the host alone in the perfect supercell, with a search for lower electronic states, in our DFT code (576 atoms): 47 s on one H100.", "dielectric-dependent r²SCAN hybrid single point of the defect in the perfect supercell, with a search for lower electronic states, in our DFT code (577 atoms): 67 s on one H100.", "dielectric-dependent r²SCAN hybrid single point of the host alone in the perfect supercell, with a search for lower electronic states, in our DFT code (576 atoms): 56 s on one H200."]}